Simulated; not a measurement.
{"material": "HfO2 with Zr on 25% of the cation sites, with the dopants filling adjacent cation planes in turn, normal to the polar phase's b axis, stress-free", "wanted": "its permittivity, stiffness and piezoelectric constants", "series": ["HfO2 with 8 Zr on cation sites, in a cell of 32 formula units, stress-free: the dopants' arrangement changes", "HfO2 with n Zr on cation sites, in a cell of 32 formula units, with the dopants filling adjacent cation planes in turn, normal to the polar phase's b axis, stress-free: the number n changes"], "method": "Plane-wave PAW DFT in our DFT code, at 0 K, in a neutral periodic cell of 32 formula units, Hf24Zr8O64, with a smooth cutoff centred at 570 eV (510 in HSE06). Structures were searched with the learned potential PET-MAD, and relaxed on the forces of r²SCAN+rVV10. The search for the tetragonal phase leans against forms in which Hf and Zr lose their eighth bond, so such a form can lie lower. The cell's edges are relaxed and its angles held, but for the monoclinic one. Values in r²SCAN, PBEsol, LDA and HSE06 are each relaxed again in that functional, on its own lattice. Gaps are between the last filled and the first empty level on four k-points that include Γ, after a search for lower electronic states. Optical permittivities and Born charges are by perturbation theory, on k-points that our DFT code refines. The ions' harmonic response, the stiffness and the Berry phases are by finite differences on the k-point (¼, ¼, ¼), and in HSE06 on those four points.", "definitions": "Permittivities are relative and at fixed strain, stiffnesses are at fixed field, and piezoelectric constants are the proper ones. All are those of one domain, with no part from moving walls, hopping defects or a change of phase. Axes 1, 2 and 3 are x, y and z, which lie along or near each cell's a, b and c. In the polar phase a is the long axis, and c points along the polarisation as counted from the fluorite structure. The tetragonal phase has a cell like the fluorite's, and its fourfold axis is that of its largest shift, which is usually a. d33f is along c, with the plane across it clamped. A mean is a third of the trace. The effective polar frequency is that at which one vibration with all the Born charges' strength would give the ions' part of the permittivity. The shifts are means along axis 3, for a field or a strain along it, and linearity is tested only there. Coordinations are Hoppe's effective ones.", "known_errors": ["Mean errors of r²SCAN+rVV10 against measurements at room temperature, with marks that were set beforehand: monoclinic and polar fluorites' static permittivity, 17% on 4 values (mark 25%); bulk yttria-stabilised zirconia's static permittivity, 21% on 4 values (mark 20%) and 44% on 1 change with doping, which misses; doped tetragonal and cubic films' static permittivity, 41% on 6 values (mark 25%), which misses; yttria-stabilised zirconia's optical permittivity, 9% on 1 value (mark 10%).", "For HfO2 and its alloys alone, the sizes were off by these amounts: static permittivity −31 to +145% (8 values).", "For ZrO2 and its alloys alone, the sizes were off by these amounts: static permittivity −11 to +27% (6 values); optical permittivity +9% (1 value).", "Laboratories differ by up to about half on these permittivities. Stiffnesses, piezoelectric constants, strained films and uncompensated vacancies weren't checked against measurements.", "Against denser k-meshes, in one or two doped cells, the semilocal permittivities, stiffnesses and e33 moved by 0.2% at most, and the shears' e by under 2%, but the one k-point splits tetragonal HfO2's two equal principal values by up to 6%.", "In 16 polar cells VASP, along our DFT code's patterns of shifts, differed on average by 2.9% in the ions' part of ε33, 3.7% in e33 and 0.6% in C33.", "In 3 doped hafnias, the standard deviation between two or three quasi-random arrangements was 0 to 2% in the monoclinic phase's mean static permittivity, 1 to 5% in the polar one's, 18 to 39% in the tetragonal one's and 7 to 43% in e33.", "In 5 doped zirconias, the standard deviation between two or three quasi-random arrangements was 0 to 1% in the monoclinic phase's mean static permittivity, 1 to 10% in the polar one's, 2 to 7% in the tetragonal one's and 3 to 32% in e33."], "doubts": ["Some of these results are doubtful; see the notes after them."], "phases": {"polar orthorhombic (Pca2₁)": {"mean_static_permittivity": {"r²SCAN+rVV10": 21.9, "r²SCAN": 22.6, "PBEsol": 23.2, "LDA": 21.9, "HSE06": 21.7}, "static_permittivity_11_22_33": {"r²SCAN+rVV10": [19.4, 23.8, 22.5], "r²SCAN": [19.9, 24.7, 23.3], "PBEsol": [20.6, 25.7, 23.4], "LDA": [19.5, 24.3, 22.0], "HSE06": [19.0, 23.5, 22.5]}, "mean_optical_permittivity": {"r²SCAN+rVV10": 4.82, "r²SCAN": 4.79, "PBEsol": 5.23, "LDA": 5.25, "HSE06": 4.49}, "e33_C_per_m2": {"r²SCAN+rVV10": -1.47, "r²SCAN": -1.33, "PBEsol": -1.39, "LDA": -1.55, "HSE06": -1.32}, "e31_C_per_m2": {"r²SCAN+rVV10": -1.58, "r²SCAN": -1.85, "PBEsol": -1.54, "LDA": -1.25, "HSE06": -1.88}, "e32_C_per_m2": {"r²SCAN+rVV10": -1.54, "r²SCAN": -1.55, "PBEsol": -1.49, "LDA": -1.44, "HSE06": -1.49}, "e15_C_per_m2": {"r²SCAN+rVV10": -0.23, "r²SCAN": -0.29, "PBEsol": -0.23, "LDA": -0.17, "HSE06": -0.3}, "e24_C_per_m2": {"r²SCAN+rVV10": 0.66, "r²SCAN": 0.65, "PBEsol": 0.7, "LDA": 0.72, "HSE06": 0.56}, "d33_pm_per_V": {"r²SCAN+rVV10": -2.3, "r²SCAN": -1.7, "PBEsol": -2.2, "LDA": -2.8, "HSE06": -1.7}, "d31_pm_per_V": {"r²SCAN+rVV10": -2.4, "r²SCAN": -3.6, "PBEsol": -2.5, "LDA": -1.2, "HSE06": -3.8}, "d32_pm_per_V": {"r²SCAN+rVV10": -2.1, "r²SCAN": -2.0, "PBEsol": -2.1, "LDA": -2.0, "HSE06": -1.7}, "d15_pm_per_V": {"r²SCAN+rVV10": -2.4, "r²SCAN": -3.2, "PBEsol": -2.6, "LDA": -1.7, "HSE06": -3.4}, "d24_pm_per_V": {"r²SCAN+rVV10": 6.9, "r²SCAN": 6.9, "PBEsol": 7.9, "LDA": 7.7, "HSE06": 5.8}, "d33f_pm_per_V": {"r²SCAN+rVV10": -3.69, "r²SCAN": -3.32, "PBEsol": -3.64, "LDA": -3.93, "HSE06": -3.22}, "C11_C22_C33_GPa": {"r²SCAN+rVV10": [405, 412, 399], "r²SCAN": [382, 411, 403], "PBEsol": [388, 394, 383], "LDA": [426, 413, 395], "HSE06": [378, 420, 412]}, "C23_C13_C12_GPa": {"r²SCAN+rVV10": [133, 118, 157], "r²SCAN": [132, 110, 146], "PBEsol": [130, 118, 153], "LDA": [139, 134, 172], "HSE06": [133, 107, 144]}, "C44_C55_C66_GPa": {"r²SCAN+rVV10": [96, 98, 139], "r²SCAN": [94, 92, 134], "PBEsol": [89, 91, 131], "LDA": [94, 101, 142], "HSE06": [97, 91, 133]}, "Hill_bulk_and_shear_moduli_GPa": {"r²SCAN+rVV10": [226, 119], "r²SCAN": [219, 116], "PBEsol": [218, 111], "LDA": [236, 118], "HSE06": [219, 117]}, "gap_eV": {"r²SCAN+rVV10": 4.66, "r²SCAN": 4.65, "PBEsol": 4.12, "LDA": 4.15, "HSE06": 5.83}, "lattice_constants_A": {"r²SCAN+rVV10": [5.24, 5.03, 5.053], "r²SCAN": [5.256, 5.04, 5.069], "PBEsol": [5.235, 5.026, 5.049], "LDA": [5.19, 4.987, 5.005], "HSE06": [5.25, 5.04, 5.067]}, "what_explains_them_in_r²SCAN+rVV10": {"volume_per_cation_site_A3": 33.29, "density_g_per_cm3": 9.41, "by_element": {"Zr": {"coordination": 6.8, "bond_A": 2.145, "bader_charge_e": 2.69, "mean_born_charge_e": 5.29, "shift_against_O_pm_per_MV_per_cm": 0.78, "shift_against_O_pm_per_percent_of_strain": -1.13}, "Hf": {"coordination": 6.8, "bond_A": 2.133, "bader_charge_e": 2.73, "mean_born_charge_e": 5.23, "shift_against_O_pm_per_MV_per_cm": 0.69, "shift_against_O_pm_per_percent_of_strain": -1.05}, "O": {"coordination": 3.4, "bond_A": 2.134, "bader_charge_e": -1.36, "mean_born_charge_e": -2.62}}, "largest_shear_stress_that_the_held_shape_leaves_GPa": 0.2, "anions'_mean_polar_shift_A": 0.288, "effective_polar_frequency_per_cm": 311, "ions'_part_of_the_permittivity_33": {"linear": 17.8, "between fields of ±1 MV/cm": 17.8}, "with_the_ions_clamped": {"e33_C_per_m2": 0.63, "C33_GPa": 447}, "ions'_part_of_e33_C_per_m2": {"linear": -2.1, "between strains of ±0.5%": -2.1}}}, "tetragonal (P4₂/nmc)": {"mean_static_permittivity": {"r²SCAN+rVV10": 69.3, "r²SCAN": 95.3, "PBEsol": 73.2, "LDA": 51.0, "HSE06": 71.0}, "static_permittivity's_principal_values": {"r²SCAN+rVV10": [17.3, 92.9, 97.7], "r²SCAN": [17.2, 129.7, 139.2], "PBEsol": [18.4, 97.9, 103.1], "LDA": [18.7, 65.7, 68.4], "HSE06": [17.5, 96.7, 98.9]}, "mean_optical_permittivity": {"r²SCAN+rVV10": 4.85, "r²SCAN": 4.82, "PBEsol": 5.28, "LDA": 5.32, "HSE06": 4.54}, "Hill_bulk_and_shear_moduli_GPa": {"r²SCAN+rVV10": [206, 75]}, "gap_eV": {"r²SCAN+rVV10": 4.98, "r²SCAN": 5.0, "PBEsol": 4.38, "LDA": 4.29, "HSE06": 6.14}, "lattice_constants_A": {"r²SCAN+rVV10": [5.184, 5.055, 5.055], "r²SCAN": [5.207, 5.066, 5.067], "PBEsol": [5.171, 5.051, 5.051], "LDA": [5.104, 5.01, 5.011], "HSE06": [5.19, 5.062, 5.062]}, "share_of_Hf_and_Zr_with_eight_bonds_of_those_that_vacancies_allow": {"r²SCAN+rVV10": 1.0, "r²SCAN": 1.0, "PBEsol": 1.0, "LDA": 1.0, "HSE06": 1.0}, "what_explains_them_in_r²SCAN+rVV10": {"volume_per_cation_site_A3": 33.11, "density_g_per_cm3": 9.461, "by_element": {"Zr": {"coordination": 6.8, "bond_A": 2.158, "bader_charge_e": 2.7, "mean_born_charge_e": 5.36, "shift_against_O_pm_per_MV_per_cm": 3.46}, "Hf": {"coordination": 6.6, "bond_A": 2.139, "bader_charge_e": 2.74, "mean_born_charge_e": 5.3, "shift_against_O_pm_per_MV_per_cm": 3.51}, "O": {"coordination": 3.3, "bond_A": 2.144, "bader_charge_e": -1.36, "mean_born_charge_e": -2.66}}, "anions'_mean_tetragonal_shift_along_a_b_c_A": [0.27, 0.0, 0.01], "effective_polar_frequency_per_cm": 161, "ions'_part_of_the_permittivity_33": {"linear": 88.3, "between fields of ±1 MV/cm": 86.7}}}, "monoclinic (P2₁/c)": {"mean_static_permittivity": {"r²SCAN+rVV10": 17.9, "r²SCAN": 18.2, "PBEsol": 18.8, "LDA": 18.0, "HSE06": 17.5}, "static_permittivity's_principal_values": {"r²SCAN+rVV10": [14.7, 18.6, 20.4], "r²SCAN": [15.0, 18.9, 20.7], "PBEsol": [15.4, 19.4, 21.6], "LDA": [14.6, 18.6, 20.6], "HSE06": [14.8, 18.0, 19.8]}, "mean_optical_permittivity": {"r²SCAN+rVV10": 4.66, "r²SCAN": 4.63, "PBEsol": 5.04, "LDA": 5.06, "HSE06": 4.33}, "Hill_bulk_and_shear_moduli_GPa": {"r²SCAN+rVV10": [186, 102]}, "gap_eV": {"r²SCAN+rVV10": 4.43, "r²SCAN": 4.43, "PBEsol": 3.83, "LDA": 3.82, "HSE06": 5.57}, "lattice_constants_A": {"r²SCAN+rVV10": [5.267, 5.1, 5.196], "r²SCAN": [5.303, 5.124, 5.192], "PBEsol": [5.28, 5.107, 5.182], "LDA": [5.22, 5.057, 5.152], "HSE06": [5.307, 5.133, 5.18]}, "what_explains_them_in_r²SCAN+rVV10": {"angles_deg": [90.0, 90.0, 99.2], "volume_per_cation_site_A3": 34.44, "density_g_per_cm3": 9.098, "by_element": {"Zr": {"coordination": 6.7, "bond_A": 2.139, "bader_charge_e": 2.68, "mean_born_charge_e": 5.21, "shift_against_O_pm_per_MV_per_cm": 0.52}, "Hf": {"coordination": 6.7, "bond_A": 2.127, "bader_charge_e": 2.72, "mean_born_charge_e": 5.17, "shift_against_O_pm_per_MV_per_cm": 0.5}, "O": {"coordination": 3.4, "bond_A": 2.131, "bader_charge_e": -1.36, "mean_born_charge_e": -2.59}}, "effective_polar_frequency_per_cm": 347, "ions'_part_of_the_permittivity_33": {"linear": 13.9, "between fields of ±1 MV/cm": 13.9}}}}, "changes": {"from": "HfO2 with Zr on 25% of the cation sites, stress-free", "the polar phase's mean static permittivity": {"r²SCAN+rVV10": 0.0, "r²SCAN": 0.0, "PBEsol": 0.0, "LDA": 0.0, "HSE06": 0.0, "methods_agree_on_the_sign": "too close to tell"}, "the polar phase's e33, in C/m²": {"r²SCAN+rVV10": -0.01, "r²SCAN": -0.01, "PBEsol": 0.0, "LDA": -0.01, "HSE06": 0.0, "methods_agree_on_the_sign": "too close to tell"}, "the polar phase's d33 with its plane clamped, in pm/V": {"r²SCAN+rVV10": -0.04, "r²SCAN": -0.04, "PBEsol": -0.02, "LDA": -0.04, "HSE06": -0.01, "methods_agree_on_the_sign": "too close to tell"}, "the tetragonal phase's mean static permittivity": {"r²SCAN+rVV10": 0.4, "r²SCAN": -0.7, "PBEsol": 0.3, "LDA": 0.4, "HSE06": -0.1, "methods_agree_on_the_sign": "too close to tell"}, "the monoclinic phase's mean static permittivity": {"r²SCAN+rVV10": 0.0, "r²SCAN": 0.0, "PBEsol": 0.0, "LDA": 0.0, "HSE06": 0.0, "methods_agree_on_the_sign": "too close to tell"}}, "r²SCAN+rVV10_structure_of_the_polar_phase": {"cell_A": [[10.481, 0.0, 0.0], [0.0, 10.059, 0.0], [0.0, 0.0, 10.106]], "fractional_positions": {"Zr": "0.9844 0.9914 0.0002; 0.9844 0.9914 0.5002; 0.7656 0.9914 0.7502; 0.7656 0.9914 0.2502; 0.4844 0.9914 0.0002; 0.4844 0.9914 0.5002; 0.2656 0.9914 0.7502; 0.2656 0.9914 0.2502", "Hf": "0.0160 0.7578 0.7494; 0.0160 0.7578 0.2494; 0.9837 0.4911 0.0002; 0.9837 0.4911 0.5002; 0.0163 0.2597 0.7505; 0.0163 0.2597 0.2505; 0.7339 0.7577 0.9994; 0.7339 0.7577 0.4994; 0.7664 0.4912 0.7502; 0.7664 0.4912 0.2502; 0.7337 0.2596 0.0005; 0.7337 0.2596 0.5005; 0.5160 0.7578 0.7494; 0.5160 0.7578 0.2494; 0.4837 0.4911 0.0002; 0.4837 0.4911 0.5002; 0.5163 0.2597 0.7505; 0.5163 0.2597 0.2505; 0.2339 0.7577 0.9994; 0.2339 0.7577 0.4994; 0.2664 0.4912 0.7502; 0.2664 0.4912 0.2502; 0.2337 0.2596 0.0005; 0.2337 0.2596 0.5005", "O": "0.8669 0.8535 0.8741; 0.8831 0.8535 0.6241; 0.8669 0.8535 0.3741; 0.8831 0.8535 0.1241; 0.9341 0.5885 0.8187; 0.8159 0.5885 0.5687; 0.9341 0.5884 0.3187; 0.8159 0.5885 0.0687; 0.8670 0.3546 0.8750; 0.8830 0.3547 0.6250; 0.8670 0.3546 0.3750; 0.8830 0.3547 0.1250; 0.9351 0.0891 0.8165; 0.8150 0.0892 0.5665; 0.9351 0.0891 0.3165; 0.8150 0.0892 0.0665; 0.6166 0.8928 0.8745; 0.6335 0.8928 0.6245; 0.6166 0.8928 0.3745; 0.6335 0.8928 0.1245; 0.6839 0.6597 0.8185; 0.5661 0.6597 0.5685; 0.6839 0.6597 0.3185; 0.5661 0.6597 0.0685; 0.6171 0.3953 0.8757; 0.6329 0.3952 0.6257; 0.6171 0.3953 0.3757; 0.6329 0.3953 0.1257; 0.6838 0.1616 0.8197; 0.5662 0.1617 0.5698; 0.6838 0.1616 0.3197; 0.5662 0.1617 0.0698; 0.3669 0.8535 0.8741; 0.3831 0.8535 0.6241; 0.3669 0.8535 0.3741; 0.3831 0.8535 0.1241; 0.4341 0.5884 0.8187; 0.3159 0.5885 0.5687; 0.4341 0.5884 0.3187; 0.3159 0.5885 0.0687; 0.3670 0.3546 0.8750; 0.3830 0.3547 0.6250; 0.3670 0.3546 0.3750; 0.3830 0.3547 0.1250; 0.4351 0.0891 0.8165; 0.3150 0.0892 0.5665; 0.4351 0.0891 0.3165; 0.3150 0.0892 0.0665; 0.1166 0.8928 0.8745; 0.1335 0.8928 0.6245; 0.1166 0.8928 0.3745; 0.1335 0.8928 0.1245; 0.1839 0.6597 0.8185; 0.0661 0.6597 0.5685; 0.1839 0.6597 0.3185; 0.0661 0.6597 0.0685; 0.1171 0.3953 0.8757; 0.1329 0.3952 0.6257; 0.1171 0.3953 0.3757; 0.1329 0.3953 0.1257; 0.1838 0.1616 0.8197; 0.0662 0.1617 0.5698; 0.1838 0.1616 0.3197; 0.0662 0.1617 0.0698"}}, "notes_on_the_results": {"doubts": ["The methods disagree widely on the tetragonal phase's mean static permittivity: from 51.0 to 95.3."]}, "run_times": ["one phase's search with PET-MAD, and its r²SCAN+rVV10 relaxations in our DFT code, 6 runs (96 atoms): 59 to 149 s each on 8 vCPUs (AMD EPYC, Intel Xeon).", "r²SCAN+rVV10 relaxations and responses to fields and strains, for 3 phases, in our DFT code (96 atoms): 5,120 s on 16 vCPUs (Intel Xeon).", "the phases relaxed again in r²SCAN, in our DFT code, with steps from PET-MAD (96 atoms): 335 s on 8 vCPUs (Intel Xeon).", "r²SCAN relaxations and responses to fields and strains, for 3 phases, in our DFT code (96 atoms): 3,447 s on 16 vCPUs (Intel Xeon).", "the phases relaxed again in PBEsol, in our DFT code, with steps from PET-MAD (96 atoms): 95 s on 8 vCPUs (AMD EPYC).", "PBEsol relaxations and responses to fields and strains, for 3 phases, in our DFT code (96 atoms): 2,848 s on 16 vCPUs (Intel Xeon 6975P-C).", "the phases relaxed again in LDA, in our DFT code, with steps from PET-MAD (96 atoms): 216 s on 8 vCPUs (Intel Xeon).", "LDA relaxations and responses to fields and strains, for 3 phases, in our DFT code (96 atoms): 2,196 s on 16 vCPUs (Intel Xeon).", "HSE06 relaxations and responses to fields and strains, for 3 phases, in our DFT code (96 atoms): 19,657 s on 16 vCPUs (AMD EPYC)."]}